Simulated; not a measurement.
{"formula": "Rb2SrCeTe4", "space_group": "P2/m", "property": "spin–orbit splittings at the band edges", "method": {"name": "r²SCAN with spin–orbit coupling", "program": "dft", "known_error": "In our tests on 11 semiconductors with no atom heavier than tellurium, r²SCAN's split-off energies were typically 5% under the measured ones (in Carrier and Wei, arXiv:cond-mat/0403409), while its gaps are usually too narrow, and its spin splittings have had only one test against measurement (Sakano et al., arXiv:1205.3005)."}, "notes": ["The bands, and so the gap, were made self-consistent with spin–orbit coupling, with no atom moved.", "The crystal has an inversion, which with time reversal keeps every level twofold, so no band's spins are split.", "Coordinates of k are in the reciprocal axes of the conventional cell.", "The remaining notes are on the crystal's structure and ground state.", "r²SCAN leaves the 4f electron of trivalent Ce at the Fermi level, which can make an insulator a metal. A partly filled 4f shell has several states in r²SCAN, and a calculation can end in one that is up to 0.1 eV per atom above the lowest.", "Without spin–orbit coupling, a narrow gap in r²SCAN+rVV10 of a compound of Sb, Te, Hg or Tl can be too wide as well as too narrow.", "With spin–orbit coupling a gap in r²SCAN+rVV10 is usually too narrow, so it needn't be nearer the real one than the gap without."], "caution": "The crystal's structure or ground state is in some doubt; see the notes after the results.", "values": {"r²SCAN_gap_without_the_coupling_eV": 0.58, "r²SCAN_gap_with_the_coupling_eV": 0.4, "valence_top_at": "Γ", "conduction_bottom_at": "zone-boundary point k = (0, 0.5, 0.5)", "valence_spin_splitting_meV": 0, "valence_spin_splitting_coefficient_α_eV_Å": 0, "conduction_spin_splitting_meV": 0, "conduction_spin_splitting_coefficient_α_eV_Å": 0}, "structure": {"cell": {"a": 8.101, "b": 4.69, "c": 8.802, "beta": 107.72}, "sites": [["Rb", "1a", 0, 0, 0], ["Rb", "1e", 0.5, 0.5, 0], ["Sr", "1f", 0, 0.5, 0.5], ["Ce", "1g", 0.5, 0, 0.5], ["Te", "2m", 0.2578, 0, 0.7086], ["Te", "2n", 0.2825, 0.5, 0.2966]], "relaxed_in": "r²SCAN+rVV10", "starting_structure": "a calculated one from the Alexandria database"}, "ground_state": {"method": "r²SCAN+rVV10", "program": "dft", "energy_above_hull_meV_per_atom": 48, "magnetic_order": "none"}, "notes_on_the_results": {"notes": ["Without the coupling, the valence edge at Γ has three levels within 274 meV. With it, the second pair of levels there lies 172 meV lower than the first, and the third 624 meV lower. The closest fit to one threefold level has a split-off energy of 502 meV. That doesn't count as a value, since without the coupling another level lies 518 meV lower, and the coupling here may be strong enough to mingle the two.", "Without the coupling, the conduction edge isn't a threefold level that lies clear of the other bands, so it gets no split-off energy.", "The remaining notes are on the crystal's structure and ground state.", "Its Ce comes out tetravalent, with no moment, which is doubtful in a compound without N, O, F or Cl: in our tests Ce was trivalent in all 30 such compounds that had a gap and a measured structure, though most of their formulas ask for that. So the real crystal, if it exists, may have moments on Ce, and then a narrower gap or none, whatever the method's usual error."]}, "run_times": {"this_property": ["r²SCAN single point, 2 runs (8 atoms): 18 s (32 k-points) and 35 s (120 k-points) on 4 vCPUs (Intel Xeon).", "r²SCAN single point with band energies (8 atoms, 80 k-points, bands at 134 k-points): 18 s on 16 vCPUs (Intel Xeon).", "r²SCAN single point with band energies, 2 runs (8 atoms, 80 k-points): 37 s (bands at 22 k-points) and 45 s (bands at 38 k-points) on 4 vCPUs (Intel Xeon).", "r²SCAN+SOC single point with band energies (8 atoms, 50 k-points, with a search for the band edges over many further k-points): 20 s on 16 vCPUs (Intel Xeon).", "Together these used 19 vCPU-minutes."]}}